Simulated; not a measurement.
{"formula": "Cs2UTe4", "space_group": "I4/mmm", "property": "electric field gradients and quadrupole couplings", "method": {"name": "r²SCAN+rVV10", "program": "dft", "known_error": "In our tests on 74 crystals, none a known magnet or with a U, 83 quadrupole couplings lay typically 10% from the measured ones, but small ones can be far off, and in four salts with nearly degenerate d orbitals Fe's Mössbauer splittings were mostly 1.6 to 3 times too large."}, "notes": ["The gradients are for atoms at rest. Vzz is the tensor's principal value of largest size. A coupling is the size of eQVzz/h, for the isotope's tabulated quadrupole moment Q (Stone, IAEA, INDC(NDS)-0833, 2021). A site's number counts its element's sites in the structure's order.", "Spin–orbit coupling is left out, which can move the gradients at and beside U and Te. In our tests it moved some heavy elements' by next to nothing, and Bi's in Bi₂Se₃ by over half.", "The gradients are those of the magnetic state, whose order, uneven filling of the orbitals or slight distortion can give a site a gradient or an asymmetry that the structure's symmetry forbids. Where it makes a site's atoms differ, the largest is given. An NQR line leaves out the hyperfine field of that order, which would split it.", "The remaining notes are on the crystal's structure and ground state.", "A partly filled 5f shell has several states in r²SCAN, and a calculation can end in one that is up to 0.1 eV per atom above the lowest, with another gap and another ranking of the magnetic orders. In our tests, r²SCAN's volumes for metals with moments on uranium ran from 4% too small to 7% too large.", "DFT can miss strong correlation in the 5f bands of uranium, so the real states at the Fermi level may be quite different.", "r²SCAN+rVV10 can give a metal moments that are too large, or that the real one lacks, and can choose the wrong order."], "caution": "Some of these results are doubtful; see the notes after them.", "structure": {"cell": {"a": 5.863, "c": 18.916}, "sites": [["Cs", "4e", 0, 0, 0.355], ["U", "2a", 0, 0, 0], ["Te", "4c", 0, 0.5, 0], ["Te", "4e", 0, 0, 0.1521]], "relaxed_in": "r²SCAN+rVV10", "starting_structure": "a calculated one from the Alexandria database"}, "values": {"sites": {"Cs": {"Vzz_1e21_V_per_m2": -0.38, "asymmetry": 0.0, "Vzz_axis": "along c (towards a neighbouring Te)", "isotope": "133Cs", "quadrupole_coupling_size_MHz": 0.032, "highest_NQR_line_MHz": 0.007}, "U": {"Vzz_1e21_V_per_m2": null}, "Te1": {"Vzz_1e21_V_per_m2": -14.7, "asymmetry": 0.81}, "Te2": {"Vzz_1e21_V_per_m2": -10.4, "asymmetry": 0.0}}}, "ground_state": {"method": "r²SCAN+rVV10", "program": "dft", "energy_above_hull_meV_per_atom": 120, "magnetic_order": "ferrimagnetic", "kind_of_order_is_decided_in_this_method": false}, "notes_on_the_results": {"notes": ["In 10²¹ V/m², Vzz comes out as −22.8 (asymmetry 0.00) at U. That isn't given as a value, since the f shell may be partly filled, and this calculation can't be relied on for which of its orbitals are filled.", "At Te1 and Te2, a coarser mesh of k-points may change the gradient by up to a quarter, or by 0.04 × 10²¹ V/m² where it is small.", "Where the asymmetry is near 1, Vzz's sign and axis say little.", "The remaining notes are on the crystal's structure and ground state.", "The ground state's moments on uranium are the spins alone, without the orbital moments that spin–orbit coupling brings. The real moments on uranium, and their order, may be quite different, and in many such metals they vanish.", "The magnetic order is undecided, since the states that were compared may fill their orbitals differently.", "The ground state's bands, in r²SCAN+rVV10, touch or overlap only slightly, and that functional can close a real gap."]}, "run_times": {"this_property": ["r²SCAN+rVV10 single point with electric field gradients, 2 runs (7 atoms, spin-polarised): 85 s (1,200 k-points) and 1.8 min (576 k-points) on 16 vCPUs (Intel Xeon)."]}}